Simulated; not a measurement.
{"formula": "ZnSc2S4", "space_group": "Pnma", "property": "Bader charges", "method": {"name": "r²SCAN, with Bader's analysis of the density", "program": "our DFT code", "known_error": "In our tests on over 100 crystals, our DFT code's and VASP's mean charges of an element differed by 0.01 e in the median, and by about 0.3 e at most, in perchlorates, where our DFT code's match a calculation with all the electrons."}, "notes": ["A Bader charge is not an oxidation state: in a salt it's usually smaller, and in an alloy it also counts how the atoms share the space.", "Our own script averages the atoms' charges, and gives any maximum of the density on a bond between two like atoms of a non-metal or metalloid to those atoms.", "The remaining notes are on the crystal's structure and ground state.", "The gap in r²SCAN is typically 20 to 30% too narrow, by our tests."], "caution": "The crystal's structure or ground state is in some doubt; see the notes after the results.", "values": {"mean_charges_e": {"Zn": 0.95, "Sc": 1.91, "S": -1.19}, "mean_basin_volumes_Å3": {"Zn": 12.9, "Sc": 10.2, "S": 27.9}}, "structure": {"cell": {"a": 12.806, "b": 7.418, "c": 6.104}, "sites": [["Zn", "4c", 0.0909, 0.25, 0.4133], ["Sc", "4a", 0, 0, 0], ["Sc", "4c", 0.2619, 0.25, 0.0029], ["S", "4c", 0.0895, 0.25, 0.7842], ["S", "4c", 0.4246, 0.25, 0.2501], ["S", "8d", 0.1686, 0.0037, 0.2393]], "relaxed_in": "r²SCAN", "starting_structure": "a guess, made by putting other elements into another crystal's structure, and relaxing or resizing it with learned potentials"}, "ground_state": {"method": "r²SCAN", "program": "our DFT code", "energy_above_hull_meV_per_atom": 29, "magnetic_order": "none"}, "notes_on_the_results": {"notes": ["The remaining notes are on the crystal's structure and ground state.", "Another structure of this formula, one from the Materials Project in space group Fd-3m, lies 26 meV per atom below the crystal."]}, "run_times": {"this_property": ["Our DFT code, r²SCAN single point with Bader charges (28 atoms, 90 k-points): 20 s on 16 vCPUs (Intel Xeon)."]}}